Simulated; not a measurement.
{"series": "Guests put into the same voids of amorphous Ti₃₇Al₂₇C₃₆", "what_changes": "the guest", "about": "These values are gathered from the members' own records, and the series may have further members that aren't given here. A pair of members is compared in the methods that have both. The methods disagree on it if two put it in opposite orders, each by more than any stated margin, and it's otherwise too close to tell if one is within that margin. Signs are counted likewise. A percentage is null where the mean size is within the margin. Agreement between methods doesn't show that they're right.", "quantities": [{"quantity": "the mean solution energy of an extra atom that was put into a void, against its element, in eV", "methods_and_checks": ["Plane-wave PAW DFT, on paths that a learned potential proposed, in cells of 100 to 120 atoms that learned potentials quenched. The other methods are single points on them, and PBEsol's and RPBE's are scaled to their own volumes. This missed its check. It rests on three loose measurements of Cu's activation energy, with a mark of 25% on average. The last probably includes the energy of solution, and our mean top over the element is 58% under it. We found no value that we could use for amorphous Ta–N, Ta–Si–N, Ti–Si–N, W–N or a carbide. In 32 scored cases in metallic glasses the same barrier was on average 53% off, and too low in all. So these single hops' barriers and rates shouldn't be taken for those of long-range diffusion. No solution energy was checked. Sites differ, so in nitrides and carbides a case's mean solution energy has a standard error of about 0.24 eV (34% of its typical size), and its mean barrier one of 0.23 eV (18%). In other hosts those are 0.16 eV (26%) and 0.18 eV (16%)."], "members": [{"member": "Li", "note": "In 1 of 6 places it took a host atom's site. Its record has doubts on 1 of 6 places.", "r²SCAN": 0.24, "PBEsol": 0.16, "RPBE": 0.25}, {"member": "Be", "note": "Its record has doubts on 3 of 6 places.", "r²SCAN": 0.08, "PBEsol": -0.02, "RPBE": 0.06}, {"member": "B", "note": "Its record has doubts on 2 of 6 places.", "r²SCAN": 0.02, "PBEsol": -0.08, "RPBE": 0.05}, {"member": "Na", "note": "In 4 of 6 places it took a host atom's site. Its record has doubts on 1 of 6 places.", "r²SCAN": 1.62, "PBEsol": 1.68, "RPBE": 1.75}, {"member": "Mg", "note": "In 4 of 6 places it took a host atom's site.", "PBEsol": 0.65, "RPBE": 0.75}, {"member": "Si", "note": "Its record has doubts on 1 of 6 places.", "r²SCAN": 0.26, "PBEsol": 0.01, "RPBE": 0.24}, {"member": "P", "note": "In 1 of 6 places it took a host atom's site. Its record has doubts on 1 of 6 places.", "r²SCAN": -0.49, "PBEsol": -0.64, "RPBE": -0.37}, {"member": "K", "note": "In 3 of 6 places it took a host atom's site. Its record has doubts on 3 of 6 places.", "r²SCAN": 2.91, "PBEsol": 2.75, "RPBE": 3.09}, {"member": "V", "note": "Its record has doubts on 1 of 6 places.", "r²SCAN": 0.28, "PBEsol": 0.17, "RPBE": 0.33}, {"member": "Cr"}, {"member": "Mn"}, {"member": "Fe"}, {"member": "Co"}, {"member": "Ni"}, {"member": "Cu", "note": "Its record has doubts on 2 of 6 places.", "r²SCAN": -0.05, "PBEsol": -0.14, "RPBE": 0.01}, {"member": "Zn", "note": "Its record has doubts on 3 of 6 places.", "r²SCAN": 0.4, "PBEsol": 0.27, "RPBE": 0.5}, {"member": "Ga", "note": "In 1 of 6 places it took a host atom's site. Its record has doubts on 2 of 6 places.", "r²SCAN": 0.44, "PBEsol": 0.3, "RPBE": 0.53}, {"member": "Ge", "note": "In 1 of 6 places it took a host atom's site. Its record has doubts on 2 of 6 places.", "r²SCAN": 0.57, "PBEsol": 0.33, "RPBE": 0.6}, {"member": "Y", "note": "In 3 of 6 places it took a host atom's site. Its record has doubts on 2 of 6 places.", "PBEsol": -0.36, "RPBE": -0.05}, {"member": "Zr", "note": "In 3 of 6 places it took a host atom's site. Its record has doubts on 1 of 6 places.", "r²SCAN": -0.84, "PBEsol": -0.9, "RPBE": -0.72}, {"member": "Nb", "note": "In 2 of 6 places it took a host atom's site. Its record has doubts on 2 of 6 places.", "PBEsol": 0.0, "RPBE": 0.14}, {"member": "Mo", "note": "In 2 of 6 places it took a host atom's site. Its record has doubts on 1 of 6 places.", "PBEsol": 0.23}, {"member": "Ru", "note": "In 1 of 6 places it took a host atom's site. Its record has doubts on 1 of 6 places.", "r²SCAN": -0.96, "PBEsol": -0.87, "RPBE": -0.83}, {"member": "Rh"}, {"member": "Pd", "note": "Its record has doubts on 1 of 6 places.", "r²SCAN": -0.89, "PBEsol": -1.04, "RPBE": -0.82}, {"member": "Ag", "note": "In 4 of 6 places it took a host atom's site. Its record has doubts on 1 of 6 places.", "r²SCAN": 0.89, "PBEsol": 0.6, "RPBE": 0.85}, {"member": "In", "note": "In 3 of 6 places it took a host atom's site. Its record has doubts on 4 of 6 places.", "r²SCAN": 1.25, "PBEsol": 1.11, "RPBE": 1.4}, {"member": "Sn", "note": "In 2 of 6 places it took a host atom's site. Its record has doubts on 2 of 6 places.", "r²SCAN": 1.25, "PBEsol": 1.09, "RPBE": 1.3}, {"member": "Sb", "note": "In 2 of 6 places it took a host atom's site. Its record has doubts on 3 of 6 places.", "r²SCAN": 1.12, "PBEsol": 0.91, "RPBE": 1.14}, {"member": "La", "note": "In 1 of 6 places it took a host atom's site.", "r²SCAN": 0.38, "PBEsol": 0.2, "RPBE": 0.43}, {"member": "Hf"}, {"member": "Ta", "note": "In 3 of 6 places it took a host atom's site.", "r²SCAN": -0.14, "PBEsol": -0.26, "RPBE": -0.08}, {"member": "W", "note": "In 3 of 6 places it took a host atom's site. Its record has doubts on 2 of 6 places.", "r²SCAN": 0.99, "PBEsol": 0.84, "RPBE": 0.93}, {"member": "Re", "note": "In 2 of 6 places it took a host atom's site. Its record has doubts on 1 of 6 places.", "r²SCAN": 0.13, "PBEsol": 0.06, "RPBE": 0.18}, {"member": "Ir", "note": "In 1 of 6 places it took a host atom's site.", "r²SCAN": -1.55, "PBEsol": -1.42, "RPBE": -1.36}, {"member": "Pt", "note": "In 1 of 6 places it took a host atom's site. Its record has doubts on 1 of 6 places.", "r²SCAN": -1.49, "PBEsol": -1.44, "RPBE": -1.32}, {"member": "Au", "note": "In 3 of 6 places it took a host atom's site. Its record has doubts on 1 of 6 places.", "r²SCAN": -0.33, "PBEsol": -0.44, "RPBE": -0.26}, {"member": "Bi", "note": "In 4 of 6 places it took a host atom's site. Its record has doubts on 2 of 6 places.", "r²SCAN": 2.06, "PBEsol": 1.79, "RPBE": 2.02}]}, {"quantity": "the mean barrier of the lowest single hop that was found from where it came to rest, in eV", "methods_and_checks": ["Plane-wave PAW DFT, on paths that a learned potential proposed, in cells of 100 to 120 atoms that learned potentials quenched. The other methods are single points on them, and PBEsol's and RPBE's are scaled to their own volumes. This missed its check. It rests on three loose measurements of Cu's activation energy, with a mark of 25% on average. The last probably includes the energy of solution, and our mean top over the element is 58% under it. We found no value that we could use for amorphous Ta–N, Ta–Si–N, Ti–Si–N, W–N or a carbide. In 32 scored cases in metallic glasses the same barrier was on average 53% off, and too low in all. So these single hops' barriers and rates shouldn't be taken for those of long-range diffusion. No solution energy was checked. Sites differ, so in nitrides and carbides a case's mean solution energy has a standard error of about 0.24 eV (34% of its typical size), and its mean barrier one of 0.23 eV (18%). In other hosts those are 0.16 eV (26%) and 0.18 eV (16%)."], "members": [{"member": "Li", "note": "In 1 of 6 places it took a host atom's site. Its record has doubts on 1 of 6 places.", "r²SCAN": 0.92, "PBEsol": 1.02, "RPBE": 0.88}, {"member": "Be", "note": "Its record has doubts on 3 of 6 places.", "r²SCAN": 0.96, "PBEsol": 0.95, "RPBE": 0.89}, {"member": "B", "note": "Its record has doubts on 2 of 6 places.", "r²SCAN": 1.17, "PBEsol": 1.2, "RPBE": 1.09}, {"member": "Na", "note": "In 4 of 6 places it took a host atom's site. Its record has doubts on 1 of 6 places.", "r²SCAN": 1.18, "PBEsol": 1.08, "RPBE": 1.08}, {"member": "Mg", "note": "In 4 of 6 places it took a host atom's site.", "r²SCAN": 1.25, "PBEsol": 1.18, "RPBE": 1.11}, {"member": "Si", "note": "Its record has doubts on 1 of 6 places.", "r²SCAN": 1.29, "PBEsol": 1.3, "RPBE": 1.18}, {"member": "P", "note": "In 1 of 6 places it took a host atom's site. Its record has doubts on 1 of 6 places.", "r²SCAN": 1.08, "PBEsol": 1.09, "RPBE": 0.97}, {"member": "K", "note": "In 3 of 6 places it took a host atom's site. Its record has doubts on 3 of 6 places.", "r²SCAN": 1.5, "PBEsol": 1.45, "RPBE": 1.41}, {"member": "V", "note": "Its record has doubts on 1 of 6 places.", "r²SCAN": 0.95, "PBEsol": 1.0, "RPBE": 0.9}, {"member": "Cr"}, {"member": "Mn"}, {"member": "Fe"}, {"member": "Co"}, {"member": "Ni"}, {"member": "Cu", "note": "Its record has doubts on 2 of 6 places.", "r²SCAN": 1.0, "PBEsol": 1.08, "RPBE": 0.92}, {"member": "Zn", "note": "Its record has doubts on 3 of 6 places.", "r²SCAN": 0.95, "PBEsol": 0.98, "RPBE": 0.88}, {"member": "Ga", "note": "In 1 of 6 places it took a host atom's site. Its record has doubts on 2 of 6 places.", "r²SCAN": 1.0, "PBEsol": 1.05, "RPBE": 0.89}, {"member": "Ge", "note": "In 1 of 6 places it took a host atom's site. Its record has doubts on 2 of 6 places.", "r²SCAN": 0.99, "PBEsol": 0.99, "RPBE": 0.87}, {"member": "Y", "note": "In 3 of 6 places it took a host atom's site. Its record has doubts on 2 of 6 places.", "r²SCAN": 1.81, "PBEsol": 1.79, "RPBE": 1.7}, {"member": "Zr", "note": "In 3 of 6 places it took a host atom's site. Its record has doubts on 1 of 6 places.", "r²SCAN": 1.51, "PBEsol": 1.43, "RPBE": 1.37}, {"member": "Nb", "note": "In 2 of 6 places it took a host atom's site. Its record has doubts on 2 of 6 places.", "r²SCAN": 1.17, "PBEsol": 1.19, "RPBE": 1.13}, {"member": "Mo", "note": "In 2 of 6 places it took a host atom's site. Its record has doubts on 1 of 6 places.", "r²SCAN": 1.57, "PBEsol": 1.67, "RPBE": 1.5}, {"member": "Ru", "note": "In 1 of 6 places it took a host atom's site. Its record has doubts on 1 of 6 places.", "r²SCAN": 1.0, "PBEsol": 1.07, "RPBE": 0.93}, {"member": "Rh", "note": "Its record has doubts on 1 of 6 places.", "r²SCAN": 0.75, "PBEsol": 0.78, "RPBE": 0.7}, {"member": "Pd", "note": "Its record has doubts on 1 of 6 places.", "r²SCAN": 0.68, "PBEsol": 0.7, "RPBE": 0.6}, {"member": "Ag", "note": "In 4 of 6 places it took a host atom's site. Its record has doubts on 1 of 6 places.", "r²SCAN": 0.82, "PBEsol": 0.85, "RPBE": 0.77}, {"member": "In", "note": "In 3 of 6 places it took a host atom's site. Its record has doubts on 4 of 6 places.", "r²SCAN": 1.27, "PBEsol": 1.26, "RPBE": 1.18}, {"member": "Sn", "note": "In 2 of 6 places it took a host atom's site. Its record has doubts on 2 of 6 places.", "r²SCAN": 1.23, "PBEsol": 1.18, "RPBE": 1.13}, {"member": "Sb", "note": "In 2 of 6 places it took a host atom's site. Its record has doubts on 3 of 6 places.", "r²SCAN": 1.82, "PBEsol": 1.8, "RPBE": 1.66}, {"member": "La", "note": "In 1 of 6 places it took a host atom's site.", "r²SCAN": 1.8, "PBEsol": 1.71, "RPBE": 1.68}, {"member": "Hf", "note": "In 3 of 6 places it took a host atom's site. Its record has doubts on 1 of 6 places.", "r²SCAN": 1.7, "PBEsol": 1.61, "RPBE": 1.53}, {"member": "Ta", "note": "In 3 of 6 places it took a host atom's site.", "r²SCAN": 1.55, "PBEsol": 1.49, "RPBE": 1.44}, {"member": "W", "note": "In 3 of 6 places it took a host atom's site. Its record has doubts on 2 of 6 places.", "r²SCAN": 1.23, "PBEsol": 1.27, "RPBE": 1.21}, {"member": "Re", "note": "In 2 of 6 places it took a host atom's site. Its record has doubts on 1 of 6 places.", "r²SCAN": 1.29, "PBEsol": 1.35, "RPBE": 1.21}, {"member": "Ir", "note": "In 1 of 6 places it took a host atom's site.", "r²SCAN": 0.86, "PBEsol": 0.9, "RPBE": 0.81}, {"member": "Pt", "note": "In 1 of 6 places it took a host atom's site. Its record has doubts on 1 of 6 places.", "r²SCAN": 0.76, "PBEsol": 0.79, "RPBE": 0.66}, {"member": "Au", "note": "In 3 of 6 places it took a host atom's site. Its record has doubts on 1 of 6 places.", "r²SCAN": 0.93, "PBEsol": 0.89, "RPBE": 0.84}, {"member": "Bi", "note": "In 4 of 6 places it took a host atom's site. Its record has doubts on 2 of 6 places.", "r²SCAN": 1.36, "PBEsol": 1.3, "RPBE": 1.24}]}, {"quantity": "the mean energy at that hop's top, against the guest's element, in eV", "methods_and_checks": ["Plane-wave PAW DFT, on paths that a learned potential proposed, in cells of 100 to 120 atoms that learned potentials quenched. The other methods are single points on them, and PBEsol's and RPBE's are scaled to their own volumes. This missed its check. It rests on three loose measurements of Cu's activation energy, with a mark of 25% on average. The last probably includes the energy of solution, and our mean top over the element is 58% under it. We found no value that we could use for amorphous Ta–N, Ta–Si–N, Ti–Si–N, W–N or a carbide. In 32 scored cases in metallic glasses the same barrier was on average 53% off, and too low in all. So these single hops' barriers and rates shouldn't be taken for those of long-range diffusion. No solution energy was checked. Sites differ, so in nitrides and carbides a case's mean solution energy has a standard error of about 0.24 eV (34% of its typical size), and its mean barrier one of 0.23 eV (18%). In other hosts those are 0.16 eV (26%) and 0.18 eV (16%)."], "members": [{"member": "Li", "note": "In 1 of 6 places it took a host atom's site. Its record has doubts on 1 of 6 places.", "r²SCAN": 1.16, "PBEsol": 1.17, "RPBE": 1.13}, {"member": "Be", "note": "Its record has doubts on 3 of 6 places.", "r²SCAN": 1.04, "PBEsol": 0.93, "RPBE": 0.95}, {"member": "B", "note": "Its record has doubts on 2 of 6 places.", "r²SCAN": 1.19, "PBEsol": 1.11, "RPBE": 1.15}, {"member": "Na", "note": "In 4 of 6 places it took a host atom's site. Its record has doubts on 1 of 6 places.", "r²SCAN": 2.8, "PBEsol": 2.76, "RPBE": 2.82}, {"member": "Mg", "note": "In 4 of 6 places it took a host atom's site.", "r²SCAN": 1.94, "PBEsol": 1.83, "RPBE": 1.86}, {"member": "Si", "note": "Its record has doubts on 1 of 6 places.", "r²SCAN": 1.55, "PBEsol": 1.31, "RPBE": 1.42}, {"member": "P", "note": "In 1 of 6 places it took a host atom's site. Its record has doubts on 1 of 6 places.", "r²SCAN": 0.59, "PBEsol": 0.45, "RPBE": 0.6}, {"member": "K", "note": "In 3 of 6 places it took a host atom's site. Its record has doubts on 3 of 6 places.", "r²SCAN": 4.4, "PBEsol": 4.2, "RPBE": 4.5}, {"member": "V", "note": "Its record has doubts on 1 of 6 places.", "r²SCAN": 1.23, "PBEsol": 1.18, "RPBE": 1.23}, {"member": "Cr"}, {"member": "Mn"}, {"member": "Fe"}, {"member": "Co"}, {"member": "Ni"}, {"member": "Cu", "note": "Its record has doubts on 2 of 6 places.", "r²SCAN": 0.95, "PBEsol": 0.94, "RPBE": 0.92}, {"member": "Zn", "note": "Its record has doubts on 3 of 6 places.", "r²SCAN": 1.35, "PBEsol": 1.26, "RPBE": 1.37}, {"member": "Ga", "note": "In 1 of 6 places it took a host atom's site. Its record has doubts on 2 of 6 places.", "r²SCAN": 1.44, "PBEsol": 1.35, "RPBE": 1.42}, {"member": "Ge", "note": "In 1 of 6 places it took a host atom's site. Its record has doubts on 2 of 6 places.", "r²SCAN": 1.55, "PBEsol": 1.33, "RPBE": 1.47}, {"member": "Y", "note": "In 3 of 6 places it took a host atom's site. Its record has doubts on 2 of 6 places.", "r²SCAN": 1.71, "PBEsol": 1.43, "RPBE": 1.65}, {"member": "Zr", "note": "In 3 of 6 places it took a host atom's site. Its record has doubts on 1 of 6 places.", "r²SCAN": 0.67, "PBEsol": 0.53, "RPBE": 0.65}, {"member": "Nb", "note": "In 2 of 6 places it took a host atom's site. Its record has doubts on 2 of 6 places.", "r²SCAN": 1.29, "PBEsol": 1.19, "RPBE": 1.26}, {"member": "Mo", "note": "In 2 of 6 places it took a host atom's site. Its record has doubts on 1 of 6 places.", "r²SCAN": 1.96, "PBEsol": 1.9, "RPBE": 1.88}, {"member": "Ru", "note": "In 1 of 6 places it took a host atom's site. Its record has doubts on 1 of 6 places.", "r²SCAN": 0.04, "PBEsol": 0.21}, {"member": "Rh"}, {"member": "Pd", "note": "Its record has doubts on 1 of 6 places.", "r²SCAN": -0.21, "PBEsol": -0.33, "RPBE": -0.22}, {"member": "Ag", "note": "In 4 of 6 places it took a host atom's site. Its record has doubts on 1 of 6 places.", "r²SCAN": 1.71, "PBEsol": 1.45, "RPBE": 1.62}, {"member": "In", "note": "In 3 of 6 places it took a host atom's site. Its record has doubts on 4 of 6 places.", "r²SCAN": 2.52, "PBEsol": 2.37, "RPBE": 2.58}, {"member": "Sn", "note": "In 2 of 6 places it took a host atom's site. Its record has doubts on 2 of 6 places.", "r²SCAN": 2.48, "PBEsol": 2.27, "RPBE": 2.42}, {"member": "Sb", "note": "In 2 of 6 places it took a host atom's site. Its record has doubts on 3 of 6 places.", "r²SCAN": 2.93, "PBEsol": 2.71, "RPBE": 2.81}, {"member": "La", "note": "In 1 of 6 places it took a host atom's site.", "r²SCAN": 2.19, "PBEsol": 1.91, "RPBE": 2.1}, {"member": "Hf"}, {"member": "Ta", "note": "In 3 of 6 places it took a host atom's site.", "r²SCAN": 1.41, "PBEsol": 1.24, "RPBE": 1.35}, {"member": "W", "note": "In 3 of 6 places it took a host atom's site. Its record has doubts on 2 of 6 places.", "r²SCAN": 2.22, "PBEsol": 2.1, "RPBE": 2.13}, {"member": "Re", "note": "In 2 of 6 places it took a host atom's site. Its record has doubts on 1 of 6 places.", "r²SCAN": 1.42, "PBEsol": 1.41, "RPBE": 1.39}, {"member": "Ir", "note": "In 1 of 6 places it took a host atom's site.", "r²SCAN": -0.7, "PBEsol": -0.52, "RPBE": -0.55}, {"member": "Pt", "note": "In 1 of 6 places it took a host atom's site. Its record has doubts on 1 of 6 places.", "r²SCAN": -0.72, "PBEsol": -0.65, "RPBE": -0.66}, {"member": "Au", "note": "In 3 of 6 places it took a host atom's site. Its record has doubts on 1 of 6 places.", "r²SCAN": 0.6, "PBEsol": 0.45, "RPBE": 0.58}, {"member": "Bi", "note": "In 4 of 6 places it took a host atom's site. Its record has doubts on 2 of 6 places.", "r²SCAN": 3.42, "PBEsol": 3.09, "RPBE": 3.26}]}]}